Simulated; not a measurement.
{"formula": "CaPd6Al4", "space_group": "P-6m2", "property": "orbital make-up of the electronic states", "method": {"name": "r²SCAN, with Löwdin's projections of the states", "program": "our DFT code", "known_error": "In our tests on 61 crystals, our DFT code and VASP agreed within 0.05 eV on a centre and 1 point on a share nine times in ten, but another choice of orbitals often changes a share by 10 to 60% of itself, and typically moves a centre by 0.1 eV, or by 0.3 for an early metal's d and 0.7 for a metal's p."}, "notes": ["Our DFT code projects the states on free atoms' orbitals, made orthogonal by Löwdin's method, and our own script averages over energy, so counts and shares are approximate.", "A shell's centre is the mean energy of the middle 80% of its filled states, over all its element's atoms, and its marks are the means around their 10% and 90% points. Its count includes its share of the bonds, so a formally empty shell has one too.", "Energies are from the Fermi level, and states are counted down to −12 eV, or −17 for Al 3p. A shell may have gaps between its marks, so its centre is a mean and needn't be a level. Weight in a distant band can pull a mark far out, and the centre too.", "Densities of states are of both spins, and are converged to about 5%, except beside narrow peaks and in dips. Those at the Fermi level are averaged over about 0.1 eV, so beside a steep edge they take in its tail.", "The rest of the states lies in shells that aren't named, such as most elements' outer s, or in no orbital, as between the atoms. Most metals' empty p shells aren't projected on, so their neighbours' counts and shares take in part of that weight.", "The empty d shell of Ca is projected on for the shares, and not for the counts.", "The d shell of Ca is wide enough to take in part of the neighbours' states, so its weight at the Fermi level can be too high."], "values": {"filled_shells": {"Pd 4d": {"electrons_per_atom": 9.4, "centre_eV": -3.58, "lower_mark_eV": -5.3, "upper_mark_eV": -2.1}, "Al 3p": {"electrons_per_atom": 2.1, "centre_eV": -3.54, "lower_mark_eV": -6.5, "upper_mark_eV": -0.7}}, "states_at_the_fermi_level_per_eV_per_atom": 0.29, "mean_states_per_eV_per_atom_in_ranges_from_the_fermi_level": {"−1.5 to 0 eV": 0.29, "−0.3 to 0 eV": 0.27, "0 to 0.3 eV": 0.32, "0 to 1.5 eV": 0.34}, "shares_at_the_fermi_level_percent": {"Al 3p": 42, "Pd 4d": 30, "Ca 3d": 9, "the rest": 18}, "states_at_the_fermi_level_per_eV_per_atom_of_its_element": {"Ca 3d": 0.29, "Pd 4d": 0.16, "Al 3p": 0.33}}, "structure": {"cell": {"a": 7.27, "c": 3.885}, "sites": [["Ca", "1a", 0, 0, 0], ["Pd", "3j", 0.5322, 0.4678, 0], ["Pd", "3k", 0.1988, 0.8012, 0.5], ["Al", "1c", "1/3", "2/3", 0], ["Al", "3k", 0.7977, 0.2023, 0.5]], "relaxed_in": "r²SCAN", "starting_structure": "a calculated one from the Alexandria database"}, "ground_state": {"method": "r²SCAN", "program": "our DFT code", "energy_above_hull_meV_per_atom": 15, "magnetic_order": "none"}, "notes_on_the_results": {"notes": ["Within 1.5 eV of the Fermi level the density of states, per eV and atom and averaged over about 0.1 eV, is highest (0.49) at +1.45 eV. Within 1.5 eV of the Fermi level it is lowest (0.23) at −0.80 eV."]}, "run_times": {"this_property": ["Our DFT code, r²SCAN single point with density of states, 2 runs (11 atoms, 324 k-points, 2,057-point k-mesh for the density of states): 24 to 27 s each on 16 vCPUs (AMD EPYC).", "Of these, the runs added for the analysis of the shells (methods run: r²SCAN) used 6.4 vCPU-minutes.", "Of these, the runs added for the analysis of the Fermi level (methods run: r²SCAN) used 7.2 vCPU-minutes.", "A calculation may also rest on runs that weren't added for it."]}}